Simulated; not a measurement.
{"formula": "Sc12Ni6Bi", "space_group": "Im-3", "property": "magnetic ground state among collinear orders", "method": {"name": "r²SCAN", "program": "dft", "known_error": "On metals of V to Ni other than oxides and halides in our tests, it told rightly whether a magnet has a net moment or is an antiferromagnet in 82 of 96, made strong magnets' net moments 14% too large on average, and gave moments to 13 of 22 that have no magnetic order. Its competing phases and elements may have used any of our builds. Put on one zero, their energies agreed within 0.13 meV per atom in nine of ten, but about one magnetic run in fifty ended in another state."}, "notes": ["The values leave out spin–orbit coupling."], "values": {"magnetic_order": "none", "kind_of_order_is_decided_in_this_method": true, "net_moment_μB_per_formula_unit": 0.0}, "structure": {"cell": {"a": 9.055}, "sites": [["Sc", "24g", 0, 0.1896, 0.303], ["Ni", "12e", 0.131, 0, 0.5], ["Bi", "2a", 0, 0, 0]], "relaxed_in": "r²SCAN", "starting_structure": "a calculated one from the Alexandria database"}, "ground_state": {"method": "r²SCAN", "program": "dft", "energy_above_hull_meV_per_atom": 8}, "notes_on_the_results": {"notes": ["No lower state came from starting with parallel or opposed spins."]}}